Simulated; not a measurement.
{"material": "TaB on c-BN(110)", "family": "contacts to nitride semiconductors", "design": {"semiconductor": "c-BN", "face": "(110)", "contact": "TaB"}, "name": "TaB on c-BN(110)", "semiconductor": "c-BN", "semiconductor_face": "(110)", "contact": "TaB", "contact_structure": "relaxed from COD 2310099", "contact_space_group": "Cmcm", "spin": "none, so any magnetic order is left out", "terminating_element": null, "segregated_element": null, "method": "Periodic cells of alternating semiconductor and contact, each with two interfaces and its own orientation of the contact, which takes the strain. The learned potential PET-MAD chose each cell's endings and arrangement. Our DFT code then relaxed all but the semiconductor's middle in r²SCAN (PAW, 480 eV). A barrier joins r²SCAN's Fermi level to the bulk's HSE06 band edges through the electrostatic potential in that middle, with spin–orbit coupling in the valence edge. It and the interface energy are means of the cell's two interfaces. The interface energy is against the bulk semiconductor and the strained contact, whose strain energy is the learned potential's, at the chemical potentials given, which are in the middle of any range that is left free, and against the pure element for any added atoms. That with no reservoir has each cell at the potentials that favour it least, of those that the two crystals allow. A relaxation has settled once its forces are under 0.12 eV/Å and the next step promises under 0.03 eV, or once they are under 0.35 eV/Å and two steps have gained under 0.03 eV.", "check_against_measurements": {"summary": "This method failed its comparison with measurements on such contacts. Against published electron barriers of 13 contacts on GaN and AlN, it was 1.16 eV off (root mean square), though studies of n-type and p-type layers differ by more than that among themselves. Within one study, the difference between two contacts was 1.00 eV off, which is worse than the 0.42 eV of predicting none. AlGaN₂, BN, most compounds and interface energies are unchecked. That comparison came before the search was made to favour stoichiometric faces, and a rerun of most of its cases was still worse than predicting none. The calculated gaps of GaN and AlN are 3.15 and 5.61 eV, against a measured 3.43 (Liu et al., MRS Proceedings) and 6.02 (Physical Review B 82, 075208, 2010). So these values are this method's, and aren't known to be a real contact's.", "properties": {}}, "notes": ["every interface is clean and at 0 K; the search lets the outer 3 to 4 Å of each crystal mix, which for a reactive metal can take up most or all of the contact, as that may be only 11 Å thick", "the search is short and can miss the lowest arrangement, and the barriers have no image lowering or band bending", "the k-mesh is shifted to leave out the zone's centre, so states at a band's very edge aren't sampled; a negative barrier means that the Fermi level lies in the band, and its size is rough", "VASP supplied the band edges' small steps from the k-mesh to the true extrema, and the spin–orbit shift", "in choosing the cells, any more or less N than a stoichiometric face has was priced at whichever end of the semiconductor's range of chemical potentials favours it least"], "electron_barrier_eV": 3.16, "hole_barrier_eV": 2.62, "hse06_band_gap_eV": 5.78, "interface_energy_J_per_m2": 4.34, "interface_energy_with_no_reservoir_J_per_m2": 5.11, "values_are": "means over the cells", "cells_without_a_result": 0, "barrier_standard_error_eV": 0.26, "barrier_standard_error_is": "from these cells' scatter", "chemical_potentials_against_the_elements_eV": {"B": -0.88, "N": -1.76, "Ta": -0.88}, "cells": [{"contact_face": "(110)", "contact_strains_percent": [-0.8, -4.7], "area_angstrom2": 27.7, "formula": "B58N44Ta20", "electron_barrier_eV": 3.41, "hole_barrier_eV": 2.37, "interface_energy_J_per_m2": 3.98, "k_mesh": [6, 4, 1], "largest_force_eV_per_angstrom": 0.299, "relaxation_settled": true, "thickest_mixed_layer_angstrom": 0.0, "contact_atoms": 36, "contact_atoms_over_3.6_angstrom_from_the_semiconductors": 22, "structure_from_the_learned_potential": {"lattice_angstrom": [[2.555, 3.613, 0.0], [-5.11, 3.613, 0.0], [1.31, -2.661, 33.648]], "species": ["Ta", "Ta", "B", "B", "B", "B", "Ta", "Ta", "Ta", "Ta", "N", "N", "N", "B", "N", "B", "B", "B", "B", "N", "N", "N", "B", "B", "N", "N", "B", "B", "N", "B", "B", "N", "N", "N", "B", "N", "N", "N", "B", "B", "B", "N", "N", "N", "B", "B", "B", "N", "N", "N", "B", "B", "B", "N", "N", "N", "B", "B", "B", "N", "N", "N", "B", "B", "B", "N", "N", "N", "B", "B", "B", "N", "B", "N", "B", "N", "B", "N", "B", "N", "B", "B", "N", "B", "N", "N", "N", "B", "B", "B", "N", "B", "N", "B", "N", "N", "Ta", "Ta", "Ta", "Ta", "B", "B", "B", "B", "Ta", "Ta", "Ta", "Ta", "B", "B", "B", "B", "Ta", "Ta", "Ta", "Ta", "B", "B", "B", "B", "Ta", "Ta"], "cartesian_positions_angstrom": [[-1.914, 2.102, -13.284], [-4.466, 3.918, -13.26], [-3.21, 5.704, -12.367], [-0.672, 3.861, -12.343], [-2.484, 3.99, -11.973], [0.046, 2.184, -11.956], [-1.223, 5.755, -11.064], [1.269, 3.969, -11.019], [-3.788, 4.837, -10.232], [-1.284, 3.035, -10.197], [-2.532, 6.602, -9.705], [-1.267, 0.931, -8.292], [-1.264, 4.418, -8.3], [-0.005, 0.018, -8.299], [-3.829, 4.503, -8.191], [0.036, 3.727, -8.183], [-2.561, 3.686, -8.173], [-1.282, 5.404, -7.052], [-1.264, 1.813, -7.033], [-2.554, 6.304, -7.037], [-2.564, 2.672, -7.022], [0.02, 2.707, -7.017], [1.283, 1.812, -6.994], [0.008, -0.008, -5.742], [-1.286, 4.503, -5.752], [-1.268, 0.898, -5.751], [0.005, 3.62, -5.729], [-2.562, 3.604, -5.725], [-3.83, 4.512, -5.723], [-1.284, 5.413, -4.466], [-1.277, 1.805, -4.469], [-2.553, 6.324, -4.469], [-0.002, 2.712, -4.468], [-2.562, 2.702, -4.469], [1.28, 1.807, -4.458], [-1.278, 4.517, -3.194], [-3.832, 4.517, -3.194], [-1.278, 0.903, -3.194], [-2.555, 3.613, -3.194], [-5.11, 3.613, -3.194], [0.0, 3.613, -3.194], [-2.555, 2.71, -1.916], [-2.555, 6.323, -1.916], [0.0, 2.71, -1.916], [-1.278, 5.42, -1.916], [1.278, 1.807, -1.916], [-1.278, 1.807, -1.916], [-1.278, 4.517, -0.639], [-3.832, 4.517, -0.639], [-1.278, 0.903, -0.639], [-2.555, 3.613, -0.639], [0.0, 0.0, -0.639], [0.0, 3.613, -0.639], [-2.555, 2.71, 0.639], [-2.555, 6.323, 0.639], [0.0, 2.71, 0.639], [-1.278, 5.42, 0.639], [-3.832, 5.42, 0.639], [-1.278, 1.807, 0.639], [-1.278, 4.517, 1.916], [-3.832, 4.517, 1.916], [-1.278, 0.903, 1.916], [-2.555, 3.613, 1.916], [-5.11, 3.613, 1.916], [0.0, 3.613, 1.916], [-2.555, 2.71, 3.194], [-2.555, 6.323, 3.194], [0.0, 2.71, 3.194], [-1.278, 5.42, 3.194], [1.278, 1.807, 3.194], [-1.278, 1.807, 3.194], [-1.28, 4.521, 4.468], [-0.0, 3.614, 4.459], [-1.274, 0.902, 4.472], [-2.554, 3.612, 4.468], [-3.835, 4.513, 4.47], [0.0, -0.005, 4.467], [-0.0, 2.708, 5.726], [1.27, 1.807, 5.724], [-2.55, 2.704, 5.745], [-1.275, 5.428, 5.731], [-1.271, 1.803, 5.746], [-2.562, 6.315, 5.755], [0.002, 3.629, 6.992], [-3.848, 4.485, 7.016], [-1.268, 4.516, 7.015], [-1.276, 0.893, 7.043], [-2.552, 3.62, 7.028], [-0.01, -0.011, 7.057], [1.265, 1.885, 8.168], [-0.003, 2.7, 8.19], [-1.253, 5.536, 8.187], [-2.558, 2.741, 8.276], [-1.297, 1.836, 8.297], [-2.553, 6.238, 8.316], [-1.284, 1.186, 9.703], [-2.562, 4.822, 10.188], [0.023, 3.036, 10.234], [0.027, 0.307, 11.042], [-2.588, 2.139, 11.047], [1.271, 2.083, 11.967], [-1.31, 3.892, 11.968], [-3.126, 4.011, 12.357], [-0.584, 2.19, 12.369], [0.675, 3.964, 13.267], [-1.88, 5.774, 13.28], [0.654, 1.225, 14.155], [-1.904, 3.034, 14.157], [1.905, 2.998, 15.087], [-0.649, 4.803, 15.087], [-2.484, 4.919, 15.457], [0.071, 3.112, 15.454], [-3.786, 3.077, 16.386], [-1.232, 1.271, 16.385], [1.301, 2.142, 17.266], [-1.254, 3.949, 17.266], [-0.001, 0.3, 18.193], [-2.555, 2.108, 18.198], [-1.834, 5.834, 18.563], [0.718, 4.03, 18.564], [-3.14, 3.995, 19.497], [-0.582, 2.186, 19.494]]}, "structure_relaxed_in_r2scan": {"lattice_angstrom": [[2.555, 3.613, 0.0], [-5.11, 3.613, 0.0], [1.301, -2.658, 33.684]], "species": ["Ta", "Ta", "B", "B", "B", "B", "Ta", "Ta", "Ta", "Ta", "N", "N", "N", "B", "N", "B", "B", "B", "B", "N", "N", "N", "B", "B", "N", "N", "B", "B", "N", "B", "B", "N", "N", "N", "B", "N", "N", "N", "B", "B", "B", "N", "N", "N", "B", "B", "B", "N", "N", "N", "B", "B", "B", "N", "N", "N", "B", "B", "B", "N", "N", "N", "B", "B", "B", "N", "N", "N", "B", "B", "B", "N", "B", "N", "B", "N", "B", "N", "B", "N", "B", "B", "N", "B", "N", "N", "N", "B", "B", "B", "N", "B", "N", "B", "N", "N", "Ta", "Ta", "Ta", "Ta", "B", "B", "B", "B", "Ta", "Ta", "Ta", "Ta", "B", "B", "B", "B", "Ta", "Ta", "Ta", "Ta", "B", "B", "B", "B", "Ta", "Ta"], "cartesian_positions_angstrom": [[-1.911, 2.113, -13.295], [-4.472, 3.924, -13.266], [-3.225, 5.711, -12.375], [-0.681, 3.872, -12.347], [-2.493, 4.008, -11.981], [0.048, 2.192, -11.973], [-1.236, 5.764, -11.061], [1.259, 3.994, -11.009], [-3.795, 4.856, -10.208], [-1.292, 3.023, -10.214], [-2.534, 6.626, -9.7], [-1.281, 0.946, -8.307], [-1.275, 4.379, -8.315], [-0.019, 0.05, -8.289], [-3.831, 4.505, -8.184], [0.038, 3.726, -8.19], [-2.583, 3.682, -8.179], [-1.285, 5.412, -7.055], [-1.273, 1.821, -7.051], [-2.556, 6.31, -7.04], [-2.571, 2.678, -7.036], [0.017, 2.708, -7.019], [1.28, 1.822, -6.998], [0.003, -0.001, -5.751], [-1.286, 4.504, -5.759], [-1.276, 0.901, -5.746], [0.001, 3.616, -5.743], [-2.565, 3.601, -5.738], [-3.834, 4.51, -5.725], [-1.285, 5.423, -4.477], [-1.273, 1.809, -4.472], [-2.56, 6.326, -4.475], [0.002, 2.713, -4.47], [-2.556, 2.705, -4.466], [1.277, 1.806, -4.466], [-1.278, 4.517, -3.194], [-3.832, 4.517, -3.194], [-1.278, 0.903, -3.194], [-2.555, 3.613, -3.194], [-5.11, 3.613, -3.194], [0.0, 3.613, -3.194], [-2.555, 2.71, -1.916], [-2.555, 6.323, -1.916], [0.0, 2.71, -1.916], [-1.278, 5.42, -1.916], [1.278, 1.807, -1.916], [-1.278, 1.807, -1.916], [-1.278, 4.517, -0.639], [-3.832, 4.517, -0.639], [-1.278, 0.903, -0.639], [-2.555, 3.613, -0.639], [0.0, 0.0, -0.639], [0.0, 3.613, -0.639], [-2.555, 2.71, 0.639], [-2.555, 6.323, 0.639], [0.0, 2.71, 0.639], [-1.278, 5.42, 0.639], [-3.832, 5.42, 0.639], [-1.278, 1.807, 0.639], [-1.278, 4.517, 1.916], [-3.832, 4.517, 1.916], [-1.278, 0.903, 1.916], [-2.555, 3.613, 1.916], [-5.11, 3.613, 1.916], [0.0, 3.613, 1.916], [-2.555, 2.71, 3.194], [-2.555, 6.323, 3.194], [0.0, 2.71, 3.194], [-1.278, 5.42, 3.194], [1.278, 1.807, 3.194], [-1.278, 1.807, 3.194], [-1.274, 4.521, 4.469], [-0.001, 3.612, 4.463], [-1.281, 0.903, 4.471], [-2.547, 3.615, 4.474], [-3.829, 4.515, 4.468], [-0.003, 0.004, 4.475], [0.004, 2.709, 5.724], [1.271, 1.8, 5.739], [-2.544, 2.713, 5.745], [-1.271, 5.429, 5.745], [-1.27, 1.807, 5.748], [-2.562, 6.315, 5.756], [-0.002, 3.628, 7.001], [-3.849, 4.489, 7.034], [-1.256, 4.524, 7.02], [-1.278, 0.887, 7.036], [-2.544, 3.635, 7.047], [-0.006, -0.008, 7.053], [1.253, 1.876, 8.182], [0.002, 2.693, 8.189], [-1.227, 5.534, 8.198], [-2.55, 2.753, 8.288], [-1.299, 1.853, 8.287], [-2.55, 6.191, 8.324], [-1.263, 1.213, 9.703], [-2.55, 4.888, 10.225], [0.033, 3.076, 10.208], [0.027, 0.326, 11.042], [-2.586, 2.179, 11.025], [1.263, 2.115, 11.982], [-1.304, 3.914, 11.977], [-3.121, 4.041, 12.368], [-0.576, 2.226, 12.368], [0.677, 4.002, 13.269], [-1.882, 5.803, 13.29], [0.656, 1.253, 14.174], [-1.899, 3.06, 14.172], [1.902, 3.022, 15.102], [-0.655, 4.829, 15.102], [-2.484, 4.945, 15.472], [0.073, 3.14, 15.466], [-3.79, 3.103, 16.398], [-1.237, 1.295, 16.396], [1.298, 2.161, 17.286], [-1.255, 3.97, 17.285], [-0.009, 0.321, 18.212], [-2.567, 2.126, 18.218], [-1.84, 5.856, 18.581], [0.717, 4.05, 18.584], [-3.151, 4.015, 19.511], [-0.595, 2.205, 19.516]]}}, {"contact_face": "(010)", "contact_strains_percent": [6.0, 1.1], "area_angstrom2": 55.4, "formula": "B114N84Ta30", "electron_barrier_eV": 2.9, "hole_barrier_eV": 2.88, "interface_energy_J_per_m2": 4.7, "k_mesh": [4, 4, 1], "largest_force_eV_per_angstrom": 0.191, "relaxation_settled": true, "thickest_mixed_layer_angstrom": 0.0, "contact_atoms": 60, "contact_atoms_over_3.6_angstrom_from_the_semiconductors": 40, "structure_from_the_learned_potential": {"lattice_angstrom": [[0.0, 7.227, 0.0], [-7.665, 0.0, 0.0], [-0.532, 0.362, 31.605]], "species": ["Ta", "Ta", "Ta", "Ta", "Ta", "B", "B", "B", "B", "B", "B", "B", "B", "B", "B", "Ta", "Ta", "Ta", "Ta", "Ta", "N", "N", "N", "B", "N", "N", "B", "B", "N", "B", "B", "B", "N", "B", "B", "N", "B", "B", "N", "N", "B", "N", "B", "N", "B", "N", "N", "N", "B", "N", "B", "B", "N", "N", "B", "B", "B", "N", "N", "N", "N", "B", "B", "N", "B", "B", "B", "N", "N", "N", "N", "N", "N", "N", "B", "B", "B", "B", "B", "B", "N", "N", "N", "N", "N", "N", "B", "B", "B", "B", "B", "B", "N", "N", "N", "N", "N", "N", "B", "B", "B", "B", "B", "B", "N", "N", "N", "N", "N", "N", "B", "B", "B", "B", "B", "B", "N", "N", "N", "N", "N", "N", "B", "B", "B", "B", "B", "B", "N", "N", "N", "N", "N", "N", "B", "B", "B", "B", "B", "B", "B", "N", "N", "N", "B", "B", "N", "B", "N", "B", "B", "N", "B", "B", "N", "B", "N", "N", "B", "B", "B", "N", "N", "N", "N", "B", "B", "N", "B", "N", "B", "N", "B", "N", "B", "N", "B", "B", "B", "N", "B", "N", "B", "B", "N", "N", "N", "N", "Ta", "Ta", "Ta", "Ta", "Ta", "B", "B", "B", "B", "B", "B", "B", "B", "B", "B", "Ta", "Ta", "Ta", "Ta", "Ta", "Ta", "Ta", "Ta", "Ta", "Ta", "B", "B", "B", "B", "B", "B", "B", "B", "B", "B", "Ta", "Ta", "Ta", "Ta", "Ta"], "cartesian_positions_angstrom": [[-0.16, 2.924, -12.789], [-4.789, 4.356, -12.762], [-3.262, 1.476, -12.777], [-1.7, 5.826, -12.756], [-6.326, 0.021, -12.703], [-4.036, 6.527, -12.072], [-2.502, 3.656, -12.084], [-5.554, 2.183, -11.997], [-0.946, 0.766, -12.046], [-7.061, 5.089, -11.983], [-1.729, 2.236, -11.147], [-6.289, 3.602, -11.092], [-3.243, 5.139, -11.106], [-4.8, 0.728, -11.092], [-0.176, 6.524, -10.988], [-1.005, 4.309, -10.298], [-2.59, 0.199, -10.3], [-7.241, 1.605, -10.197], [-3.927, 2.943, -10.19], [-5.392, 5.624, -10.148], [-3.799, 0.895, -8.327], [-1.25, 0.834, -8.314], [-3.895, 4.474, -8.308], [-5.088, 0.03, -8.303], [-6.404, 0.853, -8.296], [-6.375, 4.537, -8.277], [-7.643, 3.647, -8.275], [-2.57, 3.711, -8.276], [-1.272, 4.495, -8.239], [-5.139, 3.696, -8.172], [-2.547, 0.066, -8.093], [0.005, 0.125, -8.051], [-2.559, 2.703, -7.058], [-3.819, 1.812, -7.043], [-1.286, 1.838, -7.03], [-7.66, 2.686, -7.04], [-6.374, 5.42, -7.02], [-3.858, 5.416, -7.029], [-7.66, 6.295, -7.024], [-5.123, 2.664, -7.038], [-1.272, 5.409, -7.015], [-5.104, 6.321, -7.028], [-6.389, 1.802, -7.006], [-2.564, 6.277, -7.002], [-2.559, 3.616, -5.741], [-3.849, 4.506, -5.759], [-3.828, 0.901, -5.753], [-1.284, 0.899, -5.755], [-5.106, -0.002, -5.738], [-6.382, 4.511, -5.745], [0.008, 3.606, -5.736], [-5.115, 3.592, -5.729], [-1.27, 4.505, -5.744], [-6.392, 0.899, -5.738], [-2.56, -0.011, -5.712], [-0.001, 0.007, -5.709], [-3.836, 1.807, -4.459], [-5.11, 6.322, -4.473], [-7.668, 2.706, -4.474], [0.001, 6.323, -4.471], [-2.563, 2.712, -4.479], [-3.837, 5.413, -4.461], [-6.383, 5.416, -4.457], [-5.115, 2.706, -4.467], [-1.277, 5.416, -4.46], [-6.389, 1.806, -4.45], [-1.285, 1.812, -4.461], [-2.56, 6.318, -4.463], [-1.278, 4.517, -3.194], [-1.278, 0.903, -3.194], [-6.387, 4.517, -3.194], [-6.387, 0.903, -3.194], [-3.832, 4.517, -3.194], [-3.832, 0.903, -3.194], [0.0, 0.0, -3.194], [0.0, 3.613, -3.194], [-5.11, 0.0, -3.194], [-5.11, 3.613, -3.194], [-2.555, 0.0, -3.194], [-2.555, 3.613, -3.194], [0.0, 6.323, -1.916], [0.0, 2.71, -1.916], [-5.11, 6.323, -1.916], [-5.11, 2.71, -1.916], [-2.555, 6.323, -1.916], [-2.555, 2.71, -1.916], [-6.387, 1.807, -1.916], [-6.387, 5.42, -1.916], [-3.832, 1.807, -1.916], [-3.832, 5.42, -1.916], [-1.278, 1.807, -1.916], [-1.278, 5.42, -1.916], [-6.387, 0.903, -0.639], [-6.387, 4.517, -0.639], [-3.832, 0.903, -0.639], [-3.832, 4.517, -0.639], [-1.278, 0.903, -0.639], [-1.278, 4.517, -0.639], [-5.11, 3.613, -0.639], [-5.11, 7.227, -0.639], [-2.555, 3.613, -0.639], [-2.555, 7.227, -0.639], [0.0, 3.613, -0.639], [0.0, 7.227, -0.639], [-5.11, 2.71, 0.639], [-5.11, 6.323, 0.639], [-2.555, 2.71, 0.639], [-2.555, 6.323, 0.639], [-7.665, 2.71, 0.639], [-7.665, 6.323, 0.639], [-3.832, 5.42, 0.639], [-3.832, 1.807, 0.639], [-1.278, 5.42, 0.639], [-1.278, 1.807, 0.639], [-6.387, 5.42, 0.639], [-6.387, 1.807, 0.639], [-3.832, 4.517, 1.916], [-3.832, 0.903, 1.916], [-1.278, 4.517, 1.916], [-1.278, 0.903, 1.916], [-6.387, 4.517, 1.916], [-6.387, 0.903, 1.916], [-2.555, 0.0, 1.916], [-2.555, 3.613, 1.916], [0.0, 0.0, 1.916], [0.0, 3.613, 1.916], [-5.11, 0.0, 1.916], [-5.11, 3.613, 1.916], [-2.555, 6.323, 3.194], [-2.555, 2.71, 3.194], [0.0, 6.323, 3.194], [0.0, 2.71, 3.194], [-5.11, 6.323, 3.194], [-5.11, 2.71, 3.194], [-1.278, 1.807, 3.194], [-1.278, 5.42, 3.194], [-6.387, 1.807, 3.194], [-6.387, 5.42, 3.194], [-3.832, 1.807, 3.194], [-3.832, 5.42, 3.194], [-7.663, 3.606, 4.455], [-6.38, 0.899, 4.471], [-3.831, 0.9, 4.462], [-6.39, 4.505, 4.462], [-2.559, 3.612, 4.463], [-7.654, -0.006, 4.46], [-3.836, 4.51, 4.473], [-2.552, -0.01, 4.461], [-1.274, 0.898, 4.467], [-5.107, -0.011, 4.465], [-5.111, 3.608, 4.463], [-1.278, 4.503, 4.466], [-1.277, 1.809, 5.708], [-3.836, 1.8, 5.714], [-2.547, 6.305, 5.743], [-6.383, 5.406, 5.716], [-7.662, 2.695, 5.74], [-7.658, 6.31, 5.74], [-6.374, 1.8, 5.737], [-1.267, 5.41, 5.725], [-3.83, 5.409, 5.737], [-5.109, 6.303, 5.755], [-5.103, 2.708, 5.756], [-2.558, 2.704, 5.754], [-3.826, 0.859, 6.996], [-7.66, 3.607, 7.007], [-2.544, -0.019, 7.019], [-6.366, 0.889, 7.018], [-7.638, -0.01, 7.017], [-1.263, 0.864, 7.02], [-5.115, -0.01, 7.025], [-6.391, 4.47, 7.016], [-2.552, 3.636, 7.035], [-1.266, 4.491, 7.023], [-5.091, 3.614, 7.048], [-3.827, 4.498, 7.049], [-1.266, 1.92, 8.048], [-3.817, 1.867, 8.092], [-6.415, 5.498, 8.157], [-2.551, 6.295, 8.239], [-3.847, 5.514, 8.262], [-7.65, 6.339, 8.278], [-1.255, 5.453, 8.266], [-6.363, 1.831, 8.291], [-0.016, 2.654, 8.292], [-5.17, 6.271, 8.3], [-2.518, 2.629, 8.316], [-5.073, 2.69, 8.323], [-6.695, 0.218, 10.151], [-5.212, 4.763, 10.182], [-0.872, 3.412, 10.189], [-3.89, 2.003, 10.296], [-2.301, 6.111, 10.298], [-1.472, 1.102, 10.983], [-6.102, 2.541, 11.089], [-4.542, 6.949, 11.104], [-7.586, 5.413, 11.089], [-3.027, 4.041, 11.143], [-0.695, 6.896, 11.98], [-6.849, 3.994, 11.99], [-2.242, 2.572, 12.038], [-5.331, 1.109, 12.072], [-3.799, 5.462, 12.081], [-7.622, 1.828, 12.7], [-2.996, 0.405, 12.754], [-6.084, 6.163, 12.76], [-4.559, 3.282, 12.773], [-1.457, 4.732, 12.786], [-5.322, 1.114, 14.57], [-6.854, 4.001, 14.571], [-2.246, 2.562, 14.568], [-0.714, 6.899, 14.564], [-3.78, 5.458, 14.58], [-7.615, 1.834, 15.257], [-1.478, 4.731, 15.276], [-4.549, 3.28, 15.275], [-3.016, 0.394, 15.27], [-6.084, 6.172, 15.273], [-6.85, 0.39, 16.34], [-0.716, 3.282, 16.324], [-3.782, 1.838, 16.326], [-2.246, 6.178, 16.333], [-5.317, 4.726, 16.331], [-1.478, 1.118, 17.03], [-3.012, 4.012, 17.022], [-6.09, 2.555, 17.03], [-4.555, 6.898, 17.033], [-7.614, 5.454, 17.038]]}, "structure_relaxed_in_r2scan": {"lattice_angstrom": [[0.0, 7.227, 0.0], [-7.665, 0.0, 0.0], [-0.503, 0.35, 31.614]], "species": ["Ta", "Ta", "Ta", "Ta", "Ta", "B", "B", "B", "B", "B", "B", "B", "B", "B", "B", "Ta", "Ta", "Ta", "Ta", "Ta", "N", "N", "N", "B", "N", "N", "B", "B", "N", "B", "B", "B", "N", "B", "B", "N", "B", "B", "N", "N", "B", "N", "B", "N", "B", "N", "N", "N", "B", "N", "B", "B", "N", "N", "B", "B", "B", "N", "N", "N", "N", "B", "B", "N", "B", "B", "B", "N", "N", "N", "N", "N", "N", "N", "B", "B", "B", "B", "B", "B", "N", "N", "N", "N", "N", "N", "B", "B", "B", "B", "B", "B", "N", "N", "N", "N", "N", "N", "B", "B", "B", "B", "B", "B", "N", "N", "N", "N", "N", "N", "B", "B", "B", "B", "B", "B", "N", "N", "N", "N", "N", "N", "B", "B", "B", "B", "B", "B", "N", "N", "N", "N", "N", "N", "B", "B", "B", "B", "B", "B", "B", "N", "N", "N", "B", "B", "N", "B", "N", "B", "B", "N", "B", "B", "N", "B", "N", "N", "B", "B", "B", "N", "N", "N", "N", "B", "B", "N", "B", "N", "B", "N", "B", "N", "B", "N", "B", "B", "B", "N", "B", "N", "B", "B", "N", "N", "N", "N", "Ta", "Ta", "Ta", "Ta", "Ta", "B", "B", "B", "B", "B", "B", "B", "B", "B", "B", "Ta", "Ta", "Ta", "Ta", "Ta", "Ta", "Ta", "Ta", "Ta", "Ta", "B", "B", "B", "B", "B", "B", "B", "B", "B", "B", "Ta", "Ta", "Ta", "Ta", "Ta"], "cartesian_positions_angstrom": [[-0.218, 2.944, -12.789], [-4.838, 4.391, -12.744], [-3.319, 1.496, -12.772], [-1.757, 5.854, -12.742], [-6.39, 0.058, -12.722], [-4.102, 6.563, -12.084], [-2.556, 3.688, -12.044], [-5.611, 2.217, -12.015], [-0.981, 0.776, -11.996], [-7.121, 5.099, -11.987], [-1.758, 2.249, -11.109], [-6.363, 3.623, -11.074], [-3.307, 5.183, -11.099], [-4.881, 0.788, -11.084], [-0.214, 6.548, -10.993], [-1.023, 4.316, -10.291], [-2.694, 0.216, -10.324], [-7.204, 1.616, -10.18], [-3.963, 2.968, -10.176], [-5.482, 5.718, -10.202], [-3.795, 0.931, -8.341], [-1.236, 0.846, -8.3], [-3.9, 4.422, -8.321], [-5.087, 0.027, -8.364], [-6.414, 0.878, -8.274], [-6.382, 4.556, -8.276], [-7.643, 3.668, -8.27], [-2.567, 3.712, -8.252], [-1.282, 4.514, -8.237], [-5.169, 3.711, -8.145], [-2.526, 0.049, -8.151], [0.007, 0.126, -8.054], [-2.55, 2.705, -7.055], [-3.821, 1.816, -7.074], [-1.271, 1.833, -7.061], [-7.659, 2.71, -7.034], [-6.372, 5.435, -7.03], [-3.855, 5.429, -7.042], [-7.66, 6.309, -7.014], [-5.13, 2.688, -7.02], [-1.28, 5.428, -7.03], [-5.099, 6.331, -7.034], [-6.392, 1.814, -7.02], [-2.565, 6.3, -7.015], [-2.552, 3.616, -5.756], [-3.837, 4.509, -5.758], [-3.831, 0.908, -5.757], [-1.28, 0.907, -5.75], [-5.103, 0.002, -5.757], [-6.387, 4.517, -5.74], [-0.003, 3.619, -5.746], [-5.116, 3.611, -5.73], [-1.279, 4.521, -5.744], [-6.391, 0.899, -5.739], [-2.562, 0.004, -5.733], [-0.002, 0.011, -5.713], [-3.832, 1.807, -4.476], [-5.109, 6.323, -4.471], [-7.665, 2.709, -4.47], [-0.002, 6.319, -4.464], [-2.557, 2.713, -4.477], [-3.836, 5.42, -4.472], [-6.384, 5.416, -4.471], [-5.111, 2.706, -4.466], [-1.281, 5.416, -4.469], [-6.388, 1.804, -4.468], [-1.281, 1.811, -4.472], [-2.558, 6.323, -4.468], [-1.278, 4.517, -3.194], [-1.278, 0.903, -3.194], [-6.387, 4.517, -3.194], [-6.387, 0.903, -3.194], [-3.832, 4.517, -3.194], [-3.832, 0.903, -3.194], [0.0, 0.0, -3.194], [0.0, 3.613, -3.194], [-5.11, 0.0, -3.194], [-5.11, 3.613, -3.194], [-2.555, 0.0, -3.194], [-2.555, 3.613, -3.194], [0.0, 6.323, -1.916], [0.0, 2.71, -1.916], [-5.11, 6.323, -1.916], [-5.11, 2.71, -1.916], [-2.555, 6.323, -1.916], [-2.555, 2.71, -1.916], [-6.387, 1.807, -1.916], [-6.387, 5.42, -1.916], [-3.832, 1.807, -1.916], [-3.832, 5.42, -1.916], [-1.278, 1.807, -1.916], [-1.278, 5.42, -1.916], [-6.387, 0.903, -0.639], [-6.387, 4.517, -0.639], [-3.832, 0.903, -0.639], [-3.832, 4.517, -0.639], [-1.278, 0.903, -0.639], [-1.278, 4.517, -0.639], [-5.11, 3.613, -0.639], [-5.11, 7.227, -0.639], [-2.555, 3.613, -0.639], [-2.555, 7.227, -0.639], [0.0, 3.613, -0.639], [0.0, 7.227, -0.639], [-5.11, 2.71, 0.639], [-5.11, 6.323, 0.639], [-2.555, 2.71, 0.639], [-2.555, 6.323, 0.639], [-7.665, 2.71, 0.639], [-7.665, 6.323, 0.639], [-3.832, 5.42, 0.639], [-3.832, 1.807, 0.639], [-1.278, 5.42, 0.639], [-1.278, 1.807, 0.639], [-6.387, 5.42, 0.639], [-6.387, 1.807, 0.639], [-3.832, 4.517, 1.916], [-3.832, 0.903, 1.916], [-1.278, 4.517, 1.916], [-1.278, 0.903, 1.916], [-6.387, 4.517, 1.916], [-6.387, 0.903, 1.916], [-2.555, 0.0, 1.916], [-2.555, 3.613, 1.916], [0.0, 0.0, 1.916], [0.0, 3.613, 1.916], [-5.11, 0.0, 1.916], [-5.11, 3.613, 1.916], [-2.555, 6.323, 3.194], [-2.555, 2.71, 3.194], [0.0, 6.323, 3.194], [0.0, 2.71, 3.194], [-5.11, 6.323, 3.194], [-5.11, 2.71, 3.194], [-1.278, 1.807, 3.194], [-1.278, 5.42, 3.194], [-6.387, 1.807, 3.194], [-6.387, 5.42, 3.194], [-3.832, 1.807, 3.194], [-3.832, 5.42, 3.194], [-7.665, 3.609, 4.47], [-6.386, 0.904, 4.471], [-3.833, 0.901, 4.466], [-6.389, 4.513, 4.466], [-2.558, 3.612, 4.476], [-7.661, -0.003, 4.471], [-3.832, 4.517, 4.476], [-2.559, -0.007, 4.472], [-1.28, 0.897, 4.462], [-5.112, 0.0, 4.472], [-5.108, 3.614, 4.476], [-1.279, 4.51, 4.467], [-1.278, 1.812, 5.714], [-3.841, 1.809, 5.732], [-2.553, 6.321, 5.745], [-6.392, 5.417, 5.731], [-7.668, 2.703, 5.74], [-7.664, 6.321, 5.739], [-6.378, 1.809, 5.758], [-1.277, 5.419, 5.744], [-3.829, 5.419, 5.755], [-5.112, 6.315, 5.758], [-5.107, 2.718, 5.758], [-2.555, 2.707, 5.755], [-3.842, 0.88, 7.015], [-7.668, 3.619, 7.02], [-2.558, 0.006, 7.028], [-6.375, 0.911, 7.034], [-7.646, 0.013, 7.029], [-1.271, 0.885, 7.017], [-5.131, 0.01, 7.04], [-6.406, 4.494, 7.022], [-2.548, 3.638, 7.063], [-1.27, 4.515, 7.036], [-5.096, 3.623, 7.077], [-3.825, 4.513, 7.058], [-1.27, 1.93, 8.056], [-3.805, 1.853, 8.153], [-6.444, 5.519, 8.145], [-2.559, 6.321, 8.238], [-3.844, 5.52, 8.253], [-7.659, 6.36, 8.276], [-1.255, 5.474, 8.269], [-6.369, 1.831, 8.367], [-0.027, 2.686, 8.273], [-5.177, 6.231, 8.326], [-2.512, 2.649, 8.3], [-5.074, 2.736, 8.345], [-6.742, 0.291, 10.197], [-5.232, 4.767, 10.177], [-0.816, 3.413, 10.184], [-3.965, 2.015, 10.324], [-2.294, 6.119, 10.292], [-1.485, 1.124, 10.996], [-6.146, 2.584, 11.082], [-4.575, 6.984, 11.099], [-7.637, 5.424, 11.072], [-3.03, 4.045, 11.112], [-0.727, 6.897, 11.989], [-6.878, 4.015, 12.008], [-2.253, 2.576, 11.997], [-5.37, 1.134, 12.085], [-3.821, 5.485, 12.05], [-7.654, 1.856, 12.719], [-3.028, 0.428, 12.744], [-6.109, 6.187, 12.746], [-4.592, 3.298, 12.772], [-1.488, 4.744, 12.789], [-5.356, 1.13, 14.587], [-6.881, 4.019, 14.581], [-2.274, 2.576, 14.576], [-0.735, 6.912, 14.577], [-3.801, 5.472, 14.585], [-7.647, 1.853, 15.275], [-1.509, 4.751, 15.297], [-4.573, 3.295, 15.286], [-3.041, 0.409, 15.284], [-6.108, 6.186, 15.285], [-6.879, 0.405, 16.34], [-0.745, 3.301, 16.323], [-3.806, 1.849, 16.328], [-2.273, 6.192, 16.328], [-5.339, 4.743, 16.328], [-1.508, 1.13, 17.04], [-3.039, 4.024, 17.028], [-6.116, 2.574, 17.03], [-4.582, 6.916, 17.032], [-7.636, 5.465, 17.041]]}}], "notes_on_the_results": {"notes": ["the search could add or remove atoms at the chemical potentials given, as if from a reservoir, and the interface energy includes what that gained; had the two crystals been their only source, with pure elements left over, the same cells would give 5.11 J/m², or less if those elements reacted in turn"]}, "run_times": ["structure search with the learned potential PET-MAD, 2 runs (122 to 228 atoms): 770 to 1,477 s each on 16 vCPUs (AMD EPYC).", "r²SCAN relaxation in our DFT code, 2 runs (122 to 228 atoms): 172 to 520 s each on 16 vCPUs (Intel Xeon).", "r²SCAN single point in our DFT code (122 atoms): 387 s on 16 vCPUs (Intel Xeon).", "r²SCAN single point in our DFT code (228 atoms): 150 s on 16 vCPUs (Intel Xeon)."]}